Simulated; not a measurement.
{"formula": "Sr2ScTaO6", "space_group": "P2_1/c", "property": "point defect", "of": {"defect": "W on Ta's site"}, "method": {"name": "r²SCAN supercell at one k-point, searched from several starting structures in PBEsol, relaxed in VASP, given its energies by single points in our DFT code, corrected for its size, and set against HSE06's band edges", "program": "VASP 6.6.1 for the supercells' structures, with our DFT code for their energies, our DFT code for the band edges and the permittivity, and pydefect 0.10.1 for the correction", "known_error": "Twenty donors' levels were 0.15 eV from measured ones on average, but the seven deeper than 0.1 eV were 0.4 off and the worst 1.4; formation energies were 0.5 eV off for Schottky and Frenkel pairs, nearly all in halides, and a like calculation of neutral oxygen vacancies was 0.8 eV off. All those tests but the oxygen vacancies' had VASP's energies for the supercells, and not our DFT code's. The cells weren't relaxed again in our DFT code, which would usually change the energies only slightly. A capture's relaxation and emission peak are more sensitive to that."}, "notes": ["Charges from +1 to −3 were calculated, in a supercell of 80 atoms whose images lie 11.4 Å apart. There, at one mean-value k-point, away from Γ, VASP relaxed 20 defect structures with PBEsol, and then, with r²SCAN, the best at each charge that the defect held. A relaxation stops, often at its first step in the second functional, once it is predicted to gain under 4 meV more in the first or 8 meV in the second, and that gain is counted. One that runs out of steps may have up to 50 meV left. The size correction (after Kumagai and Oba) uses a static permittivity of 30 to 36 by axis.", "Spin–orbit coupling is left out, though it is strong in the 5d shell of W, so any level or spin that involves that shell is less sure.", "The remaining notes are on the crystal's structure and ground state.", "In a wide-gap oxide of Ti, V, Nb, Ta, Mo or W, the gap in r²SCAN is typically 0 to 15% below the measured edge of absorption, by our tests."], "caution": "Some of these results are doubtful; see the notes after them.", "structure": {"cell": {"a": 5.703, "b": 5.704, "c": 9.862, "beta": 125.28}, "sites": [["Sr", "4e", 0.2539, 0.0201, 0.7499], ["Sc", "2a", 0, 0, 0], ["Ta", "2d", 0.5, 0, 0.5], ["O", "4e", 0.197, 0.0098, 0.2569], ["O", "4e", 0.2619, 0.7173, 0.0309], ["O", "4e", 0.3153, 0.2299, 0.0316]], "relaxed_in": "r²SCAN", "starting_structure": "a calculated one from the Materials Project"}, "values": {"host_band_gap_eV": 5.09, "stable_charges": [1, 0, -1, -2], "further_charges_may_be_stable": true, "transition_levels": [{"charges": "+1/0", "above_valence_band_eV": 4.06, "below_conduction_band_eV": 1.04}, {"charges": "0/-1", "above_valence_band_eV": 4.42, "below_conduction_band_eV": 0.68}, {"charges": "-1/-2", "above_valence_band_eV": 4.79, "below_conduction_band_eV": 0.31}], "formation_energy_with_fermi_level_at_valence_band_top_eV": {"+1": -3.95, "0": 0.1, "-1": 4.52, "-2": 9.31, "-3": 15.25}, "formation_energy_with_fermi_level_in_mid_gap_eV": -1.4, "growth_for_these_energies": {"favours_the_defect": "most", "chemical_potentials_from_elements_at_0_K_eV": {"W": 0.0, "Ta": -3.55}, "in_equilibrium_with": ["solid Sr₂ScWO₆ from Alexandria"]}, "unpaired_electrons": {"+1": 0, "0": 1, "-1": 2, "-2": 3}, "capture_of_a_carrier": {"charge_before": 0, "captures": "hole", "zero_phonon_line_eV": 4.06, "relaxation_energy_eV": 0.97, "mean_phonon_energy_meV": 86, "huang_rhys_factor": null, "classical_barrier_to_nonradiative_capture_eV": null, "emission_peak_if_radiative_eV": 3.09, "emission_width_at_300_K_eV": 0.7}}, "ground_state": {"method": "r²SCAN", "program": "our DFT code", "energy_above_hull_meV_per_atom": 0, "magnetic_order": "none"}, "notes_on_the_results": {"notes": ["Aligned by the mean electrostatic potential, HSE06's valence-band top lies 0.72 eV below r²SCAN's, and its conduction-band bottom 0.34 eV above r²SCAN's, whose gap is 4.03 eV with the supercell's settings. These values leave out spin–orbit coupling, which narrows the ground state's gap by 0.06 eV. Unless it is said below, a deep level stays put while those edges move, so its depth changes by that edge's shift.", "The formation energies and levels are from single points in our DFT code with r²SCAN, at the same k-point, on the structures that VASP relaxed: the perfect cell's and the defect's at charges of +1, 0, −1, −2 and −3. The elements' energies are our DFT code's too, as the chemical potentials are. The structures, the spins, the orbitals that decide which states count and the relaxation that follows a capture are VASP's. So are r²SCAN's own gap and band edges above, and the energy by which the perfect crystal traps a carrier, which therefore compares only roughly with the energies here.", "At a charge of +1, it has 6 O at 1.93 Å, where Ta had 6 O at 1.99 Å. At a charge of 0, with one unpaired electron and 77% of the atoms' spin on one W, it has 6 O at 1.93 to 2.00 Å, where Ta had 6 O at 1.99 Å. At a charge of −1, with two unpaired electrons and 79% of the atoms' spin on one W, it has 6 O at 2.00 to 2.04 Å, where Ta had 6 O at 1.99 Å. At a charge of −2, with three unpaired electrons and 75% of the atoms' spin on one W, it has 6 O at 2.05 Å, where Ta had 6 O at 1.99 Å.", "At a charge of 0 the defect can capture a hole from the valence-band top, which frees 4.06 eV. The atoms then move, by 1.7 amu^½ Å in mass-weighted distance, and give 0.97 eV to phonons, so the emission peaks at 3.09 eV. Of that relaxation, 0.40 eV is the correction for the cell's size, mostly for the ions' polarisation beyond it. The motion and its forces are only those within the cell. By the forces that set off that motion, the phonons' mean energy is 86 meV. That makes the band 0.68 eV wide at half its height in the cold, and 0.70 eV at 300 K. The classical barrier to capture and the Huang–Rhys factor are too sensitive to the small forces that were left on the initial structure to be given. Any error in HSE06's gap passes into these energies. Stiff modes rule the phonons' mean energy, so a Huang–Rhys factor made from it would be a lower bound. This isn't the light of a transition within W's own d or f shells, which wasn't calculated. The hole is taken from its band's edge, though by this method it first traps itself in this crystal, by 0.53 eV, which would lower the zero-phonon line by as much. In our tests in GaN, this method's emission peaks were 0.15 to 0.9 eV too low.", "Where W has a partly filled d or f shell, its levels are less sure, since r²SCAN misplaces such a shell. At a charge of −3 a state with two unpaired electrons lay lowest in PBEsol, but had some of its charge in a band. So the one that was kept, with no unpaired electrons, may be an excited state, and that charge more stable than it seems.", "O₂ is taken as no richer than at 1000 K and 1 bar, and all else is at 0 K. With the Fermi level less than 3.95 eV above the valence-band top, or less than 0.57 eV below the conduction-band bottom, its energy is below zero, so it would form until it had pushed the Fermi level back.", "At a charge of −3, where it isn't stable, the last carriers may be the band's own, which only so small a cell holds near the defect. The level (−1/−2) lies inside r²SCAN's own conduction band, and would leave the gap if it moved with that edge to HSE06's. Each charge's spin was chosen at a k-point that splits degenerate levels, and in PBEsol unless another came close there, so a higher one may be the true one. Only the nearest neighbours are listed, so longer bonds may be left out. In such a compound of Ta, HSE06's gap may be too wide as well as too narrow, and the levels' depths err with it. The edges' error also passes into the formation energies of charged states, and of those with a shallow or localised carrier."]}, "run_times": {"this_property": ["Our DFT code, r²SCAN single point, 7 runs: from 6 s (20 atoms, 36 k-points) to 3.0 min (80 atoms, 1 k-point, spin-polarised) on 4 vCPUs (Intel Xeon), summing to 11 min.", "Our DFT code, HSE06 single point with band energies (20 atoms, 24 k-points, bands at 3 k-points): 56 s on 16 vCPUs (AMD EPYC).", "Our DFT code, r²SCAN single point with band energies (20 atoms, 80 k-points, bands at 4 k-points): 27 s on 4 vCPUs (Intel Xeon).", "Our DFT code, r²SCAN DFPT Γ-point phonons, permittivity and Born charges with their ground state (20 atoms, 36 k-points, further k-points of its own for the field's response): 39 s on 16 vCPUs (AMD EPYC).", "pydefect, finite-size charge corrections, 25 runs: 2 to 3 s each on 4 vCPUs (Intel Xeon), summing to 55 s.", "Its runs, timed or not, include those on the perfect crystal, and any on an element, but not those behind its hull of competing phases."]}}